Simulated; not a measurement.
{"formula": "V5Fe6Al", "space_group": "Immm", "property": "Bader charges", "method": {"name": "r²SCAN, with Bader's analysis of the density", "program": "our DFT code", "known_error": "In our tests on over 100 crystals, our DFT code's and VASP's mean charges of an element differed by 0.01 e in the median, and by about 0.3 e at most, in perchlorates, where our DFT code's match a calculation with all the electrons."}, "notes": ["Sites are numbered by element in the order of the structure's list, and are given only where an element's atoms differ by 0.05 e or more.", "A Bader charge is not an oxidation state: in a salt it's usually smaller, and in an alloy it also counts how the atoms share the space.", "Our own script averages the atoms' charges, and gives any maximum of the density on a bond between two like atoms of a non-metal or metalloid to those atoms.", "Electrons between the atoms, as in an electride, count as an atom's unless the density has a maximum there.", "The remaining notes are on the crystal's structure and ground state.", "r²SCAN puts the magnetic metals Cr, Fe and Co too low in energy beside many of their compounds, so one that has been made can seem unstable, most of all where that element is among its competing phases.", "r²SCAN can give a metal moments that are too large, or that the real one lacks, and can choose the wrong order."], "values": {"mean_charges_e": {"V": 0.84, "Fe": -0.91, "Al": 1.28}, "charges_of_unlike_sites_e": {"Fe1": -0.99, "Fe2": -0.87}, "mean_basin_volumes_Å3": {"V": 10.5, "Fe": 15.0, "Al": 8.2}}, "structure": {"cell": {"a": 4.149, "b": 5.857, "c": 12.375}, "sites": [["V", "2a", 0, 0, 0], ["V", "4i", 0, 0, 0.3372], ["V", "4j", 0.5, 0, 0.1676], ["Fe", "4h", 0, 0.2596, 0.5], ["Fe", "8l", 0, 0.2452, 0.1704], ["Al", "2d", 0.5, 0, 0.5]], "relaxed_in": "r²SCAN", "starting_structure": "a calculated one from the Alexandria database"}, "ground_state": {"method": "r²SCAN", "program": "our DFT code", "energy_above_hull_meV_per_atom": 71, "magnetic_order": "ferrimagnetic"}, "run_times": {"this_property": ["Our DFT code, r²SCAN single point with Bader charges (12 atoms, 576 k-points, spin-polarised): 53 s on 16 vCPUs (AMD EPYC)."]}}